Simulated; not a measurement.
{"material": "amorphous SiO₂/largely crystalline HfO₂ with an oxide layer of 75% Tc and 25% Be", "family": "dipole layers between amorphous silica and largely crystalline hafnia", "design": {"dopant": "Be", "codopant": "Tc", "share": 75}, "added_cations_1e14_per_cm2": {"Be": 1.81, "Tc": 5.44}, "method": "Learned potentials made this structure. NEP89 quenched the two films, and PET-MAD relaxed them, and then, with every mass set to 25 u, melted the middle of the stack at 5000 K, held it at 3200 K for 4.5 ps, cooled it to 1400 K in 9 ps and then to 100 K, and relaxed it. r²SCAN at 500 eV (PAW, Γ point, dipole correction) then relaxed it for up to 12 steps, towards 0.12 eV/Å. Atoms tagged 0 stayed where the potentials put them, and those tagged 2 moved as one body. The undoped stacks' and crystalline oxides' values were calculated beforehand in the DFT code, with the same PAW files. A threshold shift is the vacuum step of a blank, which is the same stack with a layer of HfO₂, less this stack's. In trials with Tc alone, no chain of bonds joined the silica to the hafnia in 8 of 11 cells. The shift of such a cell is that of two separate faces with the oxide between them, and not of a bonded gate stack.", "check_against_measurements": "This method missed its check: for six elements, differences between mean shifts were 0.32 V off, where 0.25 was allowed and predicting no change gives 0.44. That supports a large change's direction, and not its size. The other quantities are unchecked. No measured shift was compared for Be. No measured shift was compared for Tc.", "limits": "There is no silicon channel, gate metal or fixed charge, and the layer was put at the interface by hand. The potentials have no explicit long-range electrostatics. PET-MAD's energies favour large dipoles more than r²SCAN's do, so it probably exaggerates differences between layers. The slab's free faces can set its gap. The melt's height is fixed by an assumed volume for each oxide, which the added thickness mostly repeats.", "note": "This is one small glass. Its step scatters from glass to glass by 0.6 to 1.2 V, depending on the layer, so only the mean of many is a prediction. A state's shares are as the DFT code divides it among the atoms, and another division would give other shares.", "zero_of_the_shifts": "The blank only adds HfO₂ to HfO₂, which should shift nothing, yet its vacuum step lies 0.26 ± 0.05 V from that of the stack with no layer, for an unknown cause. So the zero of these shifts is unsure by about that much, and those from the blank were mostly more negative than the measured ones.", "r2SCAN": {"vacuum_step_hafnia_less_silica_eV": -2.455, "slab_gap_eV": 1.911, "highest_filled_state_shares": {"O": 0.96, "Si": 0.04, "Hf": 0.0, "Tc": 0.0, "Be": 0.0}, "lowest_empty_state_shares": {"O": 0.48, "Si": 0.0, "Hf": 0.03, "Tc": 0.49, "Be": 0.0}, "threshold_shift_V": 1.027, "largest_force_left_eV_per_angstrom": 0.3, "dopants": {"Be": {"effective_coordination_number": 3.46, "oxygen_bond_angstrom": 1.607, "share_of_its_oxygens_on_Si": 0.0, "share_of_its_oxygens_on_Hf": 0.86}, "Tc": {"effective_coordination_number": 3.89, "oxygen_bond_angstrom": 1.716, "share_of_its_oxygens_on_Si": 0.0, "share_of_its_oxygens_on_Hf": 0.46}}, "Si_O_Si_bridges": 48, "oxygens_on_one_Si": 0, "O_O_bonds": 0}, "structure_from_the_learned_potentials": {"cell_angstrom": [10.5, 10.5, 31.0], "elements": "O Si Si Si O O O Si O O O Si Si O Si O Si Si Si O Si O O Si O O O Si Si O O O O O Si O O Si O O Si O O O O Si O O Si O O O O Si O Si O O O Si Si O O Si O O O O O O O O O O O O O O O Hf O O O Hf O O O Hf O O Hf O Hf O O O O Hf O O O Hf O O Hf O O Hf Hf Hf O O O Hf O Hf O O O O O Hf Hf Hf Hf O O O Hf Hf O O Hf O O O Hf Hf Hf O Hf O O O Tc O O O O O Tc O O O O Be Tc O O O O O O O O O Tc Tc O O O Tc O O Be", "tags": "0011110000011011100100011010011000111010011111001101010011111000110111101221211111121212122121112112222112212112212122121212211112221222112122211111111111111111111111111111111", "positions_angstrom": [[3.377, 3.662, 5.762], [4.443, 4.417, 6.746], [7.155, 6.56, 8.934], [3.835, 1.146, 12.122], [7.632, 6.924, 12.109], [1.474, 6.46, 11.871], [4.053, 10.207, 8.21], [3.452, 9.07, 7.207], [10.32, 10.194, 5.575], [0.429, 7.787, 6.858], [9.6, 4.135, 7.073], [3.644, 8.866, 11.787], [4.856, 10.362, 9.619], [0.727, 4.237, 5.118], [4.807, 3.829, 12.307], [4.218, 1.032, 10.535], [0.892, 7.84, 11.203], [1.226, 7.245, 8.207], [0.24, 4.218, 8.192], [3.501, 4.752, 12.678], [5.361, 7.169, 6.69], [0.87, 9.965, 8.03], [9.397, 2.346, 5.084], [8.38, 8.09, 11.227], [0.795, 1.226, 9.872], [4.699, 8.564, 6.303], [8.246, 1.86, 10.71], [9.644, 3.925, 5.486], [10.428, 0.563, 8.705], [2.036, 8.97, 11.483], [9.071, 10.395, 9.254], [4.219, 6.012, 6.623], [7.773, 5.666, 7.717], [6.551, 6.678, 5.698], [1.368, 2.256, 10.984], [4.798, 3.601, 10.705], [9.928, 3.72, 9.496], [0.819, 9.331, 6.53], [4.698, 2.308, 12.896], [2.749, 7.837, 8.045], [1.814, 3.294, 5.964], [8.197, 7.583, 9.662], [2.276, 1.56, 12.109], [4.013, 10.145, 12.743], [6.127, 4.714, 12.636], [3.054, 6.064, 11.825], [6.019, 4.172, 6.353], [0.948, 5.666, 8.303], [7.858, 0.324, 10.232], [6.432, 0.246, 9.443], [9.992, 1.498, 7.452], [9.915, 8.165, 11.757], [1.41, 1.772, 5.554], [3.605, 4.165, 9.78], [2.364, 9.515, 6.079], [7.235, 5.285, 6.208], [3.895, 7.364, 12.347], [2.224, 3.387, 10.179], [0.672, 7.763, 9.617], [9.242, 3.175, 10.882], [7.209, 5.413, 11.64], [4.112, 3.984, 8.27], [5.928, 7.349, 8.218], [10.37, 1.303, 5.87], [6.627, 5.585, 10.12], [0.053, 2.808, 11.766], [1.483, 3.366, 7.562], [7.794, 9.62, 11.354], [4.595, 8.993, 10.466], [8.464, 4.395, 11.571], [3.378, 5.718, 10.248], [8.346, 4.826, 5.091], [5.032, 3.877, 21.915], [3.336, 5.28, 24.098], [10.334, 0.029, 24.095], [0.001, 1.3, 19.949], [6.834, 7.807, 23.908], [1.564, 8.237, 20.537], [3.186, 1.369, 20.274], [3.332, 7.771, 21.744], [5.426, 8.766, 21.06], [1.537, 1.416, 22.208], [1.553, 6.668, 22.314], [10.335, 3.806, 25.484], [9.693, 8.252, 19.403], [8.584, 2.512, 25.855], [8.612, 3.909, 21.596], [1.585, 1.142, 24.378], [1.261, 3.912, 17.152], [5.084, 7.764, 25.863], [3.336, 3.804, 25.481], [5.057, 6.554, 22.257], [5.087, 1.142, 24.378], [7.973, 3.56, 14.843], [3.234, 9.769, 21.552], [8.282, 10.153, 18.434], [3.334, 2.553, 23.894], [8.741, 0.147, 20.448], [5.024, 1.35, 22.211], [1.589, 4.952, 25.915], [3.335, 0.026, 24.092], [8.585, 6.398, 24.395], [1.584, 2.512, 25.848], [1.701, 3.976, 21.895], [1.442, 5.451, 20.454], [8.585, 10.209, 25.912], [10.336, 5.282, 24.102], [6.852, 7.61, 21.828], [10.334, 9.062, 25.49], [1.606, 10.376, 20.507], [10.326, 7.924, 16.808], [5.085, 2.511, 25.85], [10.328, 2.557, 23.897], [10.384, 2.726, 18.213], [5.086, 4.951, 25.913], [10.249, 7.854, 21.726], [10.326, 7.809, 23.909], [8.582, 7.766, 25.87], [5.214, 6.56, 18.595], [6.834, 2.555, 23.895], [8.246, 8.953, 21.397], [8.584, 1.145, 24.38], [6.871, 2.647, 21.662], [5.087, 6.394, 24.391], [6.836, 3.804, 25.483], [8.698, 1.447, 22.107], [6.812, 0.875, 20.521], [0.416, 3.774, 19.83], [4.898, 0.114, 20.501], [3.335, 9.06, 25.487], [6.837, 5.28, 24.1], [1.586, 10.207, 25.909], [10.413, 2.751, 21.639], [5.084, 10.207, 25.91], [1.582, 7.766, 25.862], [8.587, 4.953, 25.916], [5.225, 5.229, 20.401], [3.309, 2.719, 21.828], [6.835, 9.06, 25.489], [8.509, 9.646, 15.692], [1.585, 6.395, 24.392], [6.836, 0.027, 24.095], [3.333, 7.805, 23.906], [8.626, 6.6, 22.392], [0.519, 8.052, 18.32], [8.474, 2.383, 18.736], [4.916, 1.315, 18.518], [6.351, 3.533, 19.866], [1.342, 6.517, 18.522], [10.072, 6.082, 20.629], [7.937, 4.537, 16.206], [3.373, 6.194, 20.432], [9.35, 4.35, 17.224], [3.542, 7.772, 16.666], [6.691, 3.962, 17.323], [7.183, 3.172, 18.632], [1.569, 4.337, 15.428], [9.926, 1.283, 16.69], [4.132, 9.287, 18.904], [1.36, 9.603, 18.379], [10.456, 9.87, 21.491], [3.543, 3.784, 19.598], [2.725, 5.559, 15.333], [4.014, 3.239, 16.95], [2.066, 1.705, 18.031], [2.114, 2.952, 14.636], [3.594, 2.446, 18.357], [8.414, 0.368, 16.818], [7.09, 6.024, 20.585], [6.082, 8.714, 17.009], [7.639, 6.129, 15.774], [4.747, 8.057, 17.793], [0.12, 4.865, 14.722], [7.057, 1.268, 16.412], [8.625, 5.467, 21.183]]}, "structure_after_r2SCAN": {"cell_angstrom": [10.5, 10.5, 31.0], "elements": "O Si Si Si O O O Si O O O Si Si O Si O Si Si Si O Si O O Si O O O Si Si O O O O O Si O O Si O O Si O O O O Si O O Si O O O O Si O Si O O O Si Si O O Si O O O O O O O O O O O O O O O Hf O O O Hf O O O Hf O O Hf O Hf O O O O Hf O O O Hf O O Hf O O Hf Hf Hf O O O Hf O Hf O O O O O Hf Hf Hf Hf O O O Hf Hf O O Hf O O O Hf Hf Hf O Hf O O O Tc O O O O O Tc O O O O Be Tc O O O O O O O O O Tc Tc O O O Tc O O Be", "tags": "0011110000011011100100011010011000111010011111001101010011111000110111101221211111121212122121112112222112212112212122121212211112221222112122211111111111111111111111111111111", "positions_angstrom": [[3.377, 3.662, 5.762], [4.443, 4.417, 6.746], [7.15, 6.554, 8.93], [3.826, 1.158, 12.12], [7.624, 6.917, 12.11], [1.47, 6.46, 11.88], [4.053, 10.207, 8.21], [3.452, 9.07, 7.207], [10.32, 10.194, 5.575], [0.429, 7.787, 6.858], [9.6, 4.135, 7.073], [3.627, 8.874, 11.795], [4.85, 10.358, 9.62], [0.727, 4.237, 5.118], [4.794, 3.839, 12.316], [4.22, 1.035, 10.541], [0.886, 7.835, 11.203], [1.226, 7.245, 8.207], [0.24, 4.218, 8.192], [3.5, 4.772, 12.71], [5.361, 7.169, 6.69], [0.87, 9.965, 8.03], [9.397, 2.346, 5.084], [8.372, 8.082, 11.225], [0.806, 1.225, 9.868], [4.699, 8.564, 6.303], [8.228, 1.855, 10.706], [9.644, 3.925, 5.486], [10.428, 0.563, 8.705], [2.022, 8.972, 11.49], [9.075, 10.395, 9.262], [4.219, 6.012, 6.623], [7.773, 5.666, 7.717], [6.551, 6.678, 5.698], [1.357, 2.268, 10.979], [4.778, 3.604, 10.718], [9.914, 3.719, 9.487], [0.819, 9.331, 6.53], [4.677, 2.32, 12.914], [2.749, 7.837, 8.045], [1.814, 3.294, 5.964], [8.191, 7.577, 9.664], [2.272, 1.589, 12.114], [3.99, 10.159, 12.75], [6.124, 4.711, 12.639], [3.052, 6.071, 11.834], [6.019, 4.172, 6.353], [0.948, 5.666, 8.303], [7.855, 0.316, 10.23], [6.427, 0.228, 9.451], [9.992, 1.498, 7.452], [9.907, 8.15, 11.757], [1.41, 1.772, 5.554], [3.596, 4.172, 9.778], [2.364, 9.515, 6.079], [7.235, 5.285, 6.208], [3.886, 7.376, 12.36], [2.21, 3.403, 10.178], [0.67, 7.76, 9.619], [9.223, 3.17, 10.865], [7.198, 5.41, 11.633], [4.112, 3.984, 8.27], [5.928, 7.349, 8.218], [10.37, 1.303, 5.87], [6.616, 5.582, 10.118], [0.03, 2.8, 11.748], [1.483, 3.366, 7.562], [7.798, 9.616, 11.358], [4.578, 8.999, 10.478], [8.454, 4.392, 11.566], [3.38, 5.723, 10.262], [8.346, 4.826, 5.091], [4.794, 4.08, 22.361], [3.091, 5.502, 24.495], [10.09, 0.251, 24.492], [-0.218, 1.554, 20.361], [6.589, 8.03, 24.305], [1.213, 8.324, 20.859], [2.95, 1.56, 20.659], [3.09, 7.962, 22.152], [5.125, 9.054, 21.733], [1.292, 1.648, 22.608], [1.305, 6.884, 22.715], [10.091, 4.028, 25.881], [9.646, 8.296, 18.921], [8.339, 2.735, 26.252], [8.388, 4.146, 21.992], [1.34, 1.365, 24.774], [0.725, 3.892, 17.158], [4.839, 7.987, 26.26], [3.091, 4.027, 25.877], [4.819, 6.748, 22.653], [4.842, 1.364, 24.775], [7.676, 3.451, 15.29], [2.902, 9.926, 21.853], [7.966, 10.198, 18.882], [3.089, 2.776, 24.291], [8.468, 0.454, 20.784], [4.742, 1.553, 22.623], [1.344, 5.175, 26.311], [3.09, 0.249, 24.489], [8.34, 6.62, 24.792], [1.339, 2.734, 26.245], [1.436, 4.217, 22.238], [1.162, 5.774, 20.763], [8.34, 10.431, 26.308], [10.091, 5.504, 24.499], [6.628, 7.843, 22.212], [10.089, 9.284, 25.887], [1.322, 10.584, 20.833], [11.162, 8.28, 16.737], [4.84, 2.733, 26.247], [10.083, 2.78, 24.294], [10.071, 2.933, 18.604], [4.841, 5.174, 26.31], [9.998, 8.07, 22.121], [10.081, 8.031, 24.306], [8.338, 7.988, 26.267], [5.107, 6.628, 18.947], [6.589, 2.778, 24.292], [8.018, 9.061, 21.476], [8.34, 1.368, 24.777], [6.624, 2.87, 22.074], [4.842, 6.616, 24.788], [6.592, 4.027, 25.88], [8.447, 1.664, 22.513], [6.524, 1.087, 20.957], [0.164, 4.051, 20.155], [4.644, 0.316, 20.923], [3.09, 9.283, 25.884], [6.592, 5.503, 24.497], [1.341, 10.43, 26.306], [10.191, 3.013, 22.016], [4.839, 10.43, 26.306], [1.338, 7.988, 26.259], [8.342, 5.176, 26.312], [4.979, 5.428, 20.847], [3.039, 2.937, 22.21], [6.59, 9.282, 25.886], [8.58, 9.477, 16.23], [1.34, 6.617, 24.789], [6.591, 0.25, 24.492], [3.088, 8.028, 24.303], [8.387, 6.821, 22.799], [0.74, 8.237, 18.399], [8.192, 2.415, 19.296], [4.618, 1.597, 18.817], [6.108, 3.732, 20.289], [1.275, 6.585, 18.801], [9.767, 6.388, 20.94], [7.559, 4.495, 16.591], [3.156, 6.444, 20.805], [8.897, 4.472, 17.753], [3.292, 7.934, 17.237], [6.37, 3.773, 17.694], [6.896, 3.201, 19.083], [0.772, 4.666, 15.532], [9.692, 1.31, 17.237], [4.468, 9.413, 19.263], [1.456, 9.842, 18.858], [10.157, 10.059, 21.794], [3.308, 3.988, 20.092], [1.935, 5.884, 15.5], [3.588, 3.66, 17.407], [1.746, 2.05, 18.5], [1.145, 3.491, 14.386], [3.312, 2.732, 18.761], [8.262, 0.269, 17.232], [6.836, 6.228, 21.015], [5.959, 8.54, 17.063], [7.011, 6.006, 16.124], [4.721, 8.116, 18.102], [-0.79, 5.316, 15.247], [6.911, 1.063, 16.649], [8.365, 5.708, 21.554]]}, "run_times": ["melt and quench of 2 cells with the learned potential PET-MAD, 64 runs (175 atoms): 2,237 to 7,540 s each on 4 vCPUs (AMD EPYC, Intel Xeon).", "r²SCAN relaxation, 126 runs (175 atoms): 213 to 1,659 s each on 16 vCPUs (AMD EPYC, Intel Xeon).", "HSE06 single point, 3 runs (175 atoms): 982 to 1,616 s each on 16 vCPUs (AMD EPYC, Intel Xeon)."]}